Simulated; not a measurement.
{"material": "amorphous Si₇₆Al₁₆Sr₈ oxide", "family": "silicate glasses and oxynitrides", "design": {"base": "Si", "second": "Sr", "second_percent": 8, "third": "Al", "third_percent": 16, "fourth": null, "fourth_percent": 0, "nitrogen": 0}, "nominal_atomic_percent": {"Al": 5.63, "O": 64.79, "Si": 26.76, "Sr": 2.82}, "method": "One cell of this glass, which learned potentials quenched from the melt and DFT then relaxed. One cell's values scatter about the glass's. Springs kept the hot anions from pairing. So fast a quench leaves more disorder than a real glass has, and the composition may really crystallise or unmix. VASP then calculated the cells in r²SCAN+rVV10 at one k-point, without spin. A cell counts as relaxed if no force is over 0.15 eV/Å. A learned potential proposes how the ions follow a strain or a field, and directions in which it slides are pinned. That can leave one cell's modulus a fifth too high. The moduli are Voigt's averages, an upper bound. Neighbours are counted within 1.32 times the cation's usual distance to its three nearest anions, and their means are over the cations. The mean bond length averages each kind of bond's median. The formation energy is from the elements' crystals and molecules, whose runs had their own cutoff and k-meshes, with no correction. The electrons' responses are plain r²SCAN's. The spectrum is of independent electrons on a finer mesh, with the empty bands raised by HSE06's shift. Tauc's line is fitted where α is 30,000 to 200,000 per cm, and no gap is given where it ends well below the cells' lowest transitions. The index is at 633 nm, from ε∞ in a finite field, with that spectrum's dispersion.", "check_against_measurements": {"summary": "Against measurements on dense films and bulk glasses of oxides and oxynitrides, this method's mean error, and its root-mean-square error in a change, were: density 1% low and 5% (45 cases); Young's modulus 18% low and 21% (29 cases); index 1% high and 3% (34 cases); dielectric constant κ 3% low and 37% (76 cases); Tauc gap 13% low and 23% (31 cases, and 1 with no value). Over amorphous materials of all sorts, they were 1% high and 2% for 50 bond lengths, and 1% high and 13% for 53 coordination numbers. No formation energy or thermal conductivity was compared.", "properties": {"density": {"bar": "met", "least_change_taken_as_resolved": "12%"}, "Young's modulus": {"bar": "missed, with an error in a change of 21% (23% among films), against a bar of 11% and 64% for predicting no change", "least_change_taken_as_resolved": "26%"}, "refractive index": {"bar": "missed, with an error in a change of 4.1% among films, against a bar of 3.5% and 19% for predicting no change", "least_change_taken_as_resolved": "7%"}, "dielectric constant κ": {"bar": "missed, with an error in a change of 37% (45% among films), against a bar of 15% and 90% for predicting no change", "least_change_taken_as_resolved": "57%"}, "Tauc gap": {"bar": "missed, with an error in a change of 23%, against a bar of 9% and 39% for predicting no change", "least_change_taken_as_resolved": "26%"}, "mean bond length": {"bar": "missed, with an error in a change of 2.7% among films, against a bar of 2% and 22% for predicting no change", "least_change_taken_as_resolved": "4%"}, "mean coordination number": {"bar": "missed, with an error in a change of 13% (15% among films), against a bar of 10% and 69% for predicting no change", "least_change_taken_as_resolved": "17%"}}}, "atoms_in_the_cell": {"Al": 6, "O": 66, "Si": 27, "Sr": 3}, "density_g_per_cm3": 2.464, "youngs_modulus_gpa": 53.945, "mean_coordination": 4.222, "mean_bond_length_angstrom": 1.794, "formation_energy_ev_per_atom": -3.028, "static_dielectric_constant": 5.005, "refractive_index": 1.502, "tauc_gap_ev": 6.928, "bulk_modulus_gpa": 25.143, "shear_modulus_gpa": 23.61, "electronic_dielectric_constant": 2.23, "hse06_gap_between_levels_at_gamma_ev": 5.69, "failures": [], "structure_from_the_learned_potential": {"cubic_cell_side_angstrom": 11.581, "positions_angstrom": {"Al": [[8.519, 10.039, 0.899], [8.782, 8.463, 5.561], [11.002, 4.421, 0.724], [1.756, 0.759, 2.805], [7.091, 2.455, 7.03], [2.661, 4.815, 1.02]], "O": [[8.532, 5.277, 4.279], [11.475, 5.332, 10.939], [2.945, 9.737, 8.168], [10.255, 7.524, 5.218], [2.557, 5.388, 10.999], [3.918, 0.318, 9.251], [3.483, 1.327, 2.804], [9.713, 4.713, 1.906], [6.847, 4.134, 7.454], [3.551, 0.331, 0.453], [10.93, 8.988, 9.145], [1.471, 4.438, 8.883], [1.375, 0.273, 8.815], [7.32, 6.471, 11.19], [9.434, 10.678, 2.139], [5.522, 1.738, 0.965], [3.255, 9.083, 1.001], [2.115, 2.374, 7.372], [8.093, 10.728, 10.991], [8.068, 2.123, 0.693], [5.711, 1.713, 7.761], [10.553, 2.867, 0.092], [6.76, 2.867, 2.918], [10.291, 6.527, 8.276], [5.911, 4.699, 9.856], [10.492, 11.527, 4.38], [4.522, 4.386, 4.886], [5.382, 7.481, 1.027], [8.735, 2.024, 7.312], [5.378, 8.786, 7.353], [2.19, 10.277, 10.651], [2.195, 4.04, 3.967], [8.469, 9.695, 4.431], [9.014, 1.698, 9.877], [4.635, 11.186, 6.836], [5.56, 6.284, 7.755], [4.112, 4.044, 8.112], [1.511, 11.03, 1.673], [1.709, 0.175, 4.428], [6.36, 11.057, 8.978], [6.323, 8.841, 10.494], [9.158, 2.829, 3.889], [0.712, 2.155, 2.842], [6.475, 4.281, 0.821], [7.955, 0.534, 3.711], [3.288, 6.281, 1.823], [0.624, 7.906, 7.121], [8.286, 9.329, 8.788], [9.884, 11.385, 8.396], [6.811, 2.244, 5.32], [8.401, 4.117, 10.619], [1.153, 7.02, 9.458], [7.605, 7.492, 6.41], [0.961, 4.5, 1.73], [7.765, 8.536, 1.13], [11.153, 2.123, 8.306], [2.316, 4.794, 6.433], [4.21, 8.283, 3.209], [3.453, 9.049, 5.627], [3.352, 3.186, 0.994], [11.163, 4.355, 4.035], [5.343, 7.222, 5.252], [0.457, 9.64, 5.2], [0.334, 0.48, 6.499], [9.917, 9.336, 6.772], [2.868, 6.573, 4.7]], "Si": [[0.823, 3.7, 3.19], [9.6, 4.377, 3.478], [5.578, 4.744, 8.274], [6.685, 7.851, 0.156], [2.512, 3.947, 7.784], [6.021, 7.434, 6.738], [0.348, 11.264, 5.098], [6.718, 2.725, 1.295], [2.605, 10.924, 9.255], [3.927, 1.704, 1.268], [9.773, 9.794, 8.37], [7.237, 10.013, 9.825], [4.05, 9.654, 6.996], [3.912, 7.765, 1.684], [2.616, 10.559, 0.613], [3.037, 4.979, 4.996], [7.741, 2.094, 4.011], [0.874, 1.347, 7.739], [1.249, 5.534, 10.111], [11.257, 8.512, 6.008], [9.685, 1.413, 8.453], [11.488, 7.51, 8.571], [3.897, 7.802, 4.694], [5.189, 0.308, 8.262], [9.086, 2.699, 11.127], [7.046, 4.911, 10.977], [9.128, 10.973, 3.689]], "Sr": [[9.213, 5.268, 6.724], [4.152, 1.856, 5.132], [6.237, 5.409, 3.442]]}}, "structure_relaxed_by_dft": {"cubic_cell_side_angstrom": 11.47, "positions_angstrom": {"Al": [[8.473, 9.922, 0.909], [8.727, 8.282, 5.461], [10.859, 4.418, 0.717], [1.679, 0.773, 2.753], [6.947, 2.545, 6.984], [2.625, 4.686, 1.006]], "O": [[8.376, 5.298, 4.259], [11.317, 5.385, 10.859], [2.868, 9.716, 8.006], [10.196, 7.341, 5.095], [2.52, 5.371, 10.919], [3.961, 0.227, 9.27], [3.412, 1.318, 2.755], [9.564, 4.66, 1.894], [6.693, 4.241, 7.292], [3.567, 0.162, 0.495], [10.959, 9.037, 8.936], [1.376, 4.388, 8.838], [1.41, 0.372, 8.924], [7.29, 6.413, 11.002], [9.406, 10.559, 2.139], [5.475, 1.687, 0.907], [3.071, 8.872, 1.157], [2.116, 2.349, 7.286], [8.142, 10.586, 10.859], [8.026, 2.07, 0.714], [5.641, 1.833, 7.854], [10.508, 2.841, 0.085], [6.639, 2.802, 2.911], [10.23, 6.553, 8.181], [5.843, 4.566, 9.782], [10.383, 11.406, 4.453], [4.408, 4.357, 4.925], [5.246, 7.369, 0.811], [8.623, 2.233, 7.263], [5.369, 8.827, 7.28], [2.194, 10.031, 10.563], [2.141, 4.003, 3.929], [8.378, 9.535, 4.363], [8.986, 1.62, 9.78], [4.605, 11.212, 6.785], [5.481, 6.373, 7.896], [3.999, 4.123, 8.027], [1.409, 10.93, 1.633], [1.703, 0.215, 4.387], [6.445, 11.03, 8.835], [6.288, 8.788, 10.302], [9.006, 2.841, 3.946], [0.609, 2.14, 2.84], [6.442, 4.24, 0.836], [7.874, 0.504, 3.697], [3.339, 6.061, 1.884], [0.721, 7.794, 6.968], [8.284, 9.205, 8.638], [9.686, 11.326, 8.078], [6.654, 2.165, 5.314], [8.347, 4.042, 10.499], [1.198, 7.01, 9.362], [7.559, 7.405, 6.411], [0.921, 4.464, 1.713], [7.619, 8.468, 1.121], [11.054, 2.105, 8.118], [2.128, 4.792, 6.375], [4.401, 8.033, 3.165], [3.501, 9.07, 5.478], [3.253, 3.049, 0.867], [11.007, 4.367, 4.032], [5.271, 7.096, 5.337], [0.511, 9.461, 4.986], [0.502, 0.236, 6.557], [9.899, 9.198, 6.594], [2.794, 6.576, 4.674]], "Si": [[0.752, 3.684, 3.175], [9.441, 4.379, 3.477], [5.47, 4.782, 8.226], [6.607, 7.778, 0.07], [2.415, 3.944, 7.713], [5.986, 7.413, 6.783], [0.39, 11.087, 5.068], [6.66, 2.673, 1.288], [2.598, 10.795, 9.22], [3.883, 1.604, 1.212], [9.731, 9.73, 8.159], [7.262, 9.93, 9.673], [4.034, 9.666, 6.886], [3.887, 7.571, 1.67], [2.539, 10.35, 0.652], [2.929, 4.97, 4.976], [7.612, 2.051, 4.021], [0.915, 1.288, 7.705], [1.211, 5.53, 10.033], [11.223, 8.341, 5.837], [9.57, 1.452, 8.3], [11.458, 7.512, 8.436], [3.915, 7.732, 4.663], [5.19, 0.369, 8.242], [9.038, 2.63, 11.023], [6.996, 4.845, 10.867], [9.052, 10.84, 3.688]], "Sr": [[9.167, 5.175, 6.705], [3.997, 1.832, 5.087], [6.081, 5.363, 3.461]]}}, "run_times": ["melt and quench on the learned potential PET-MAD-S 1.6 (with VASP's single points, to correct its pressure), 6 runs (97 to 102 atoms): 6,023 to 7,914 s each on 4 vCPUs (AMD EPYC).", "r²SCAN+rVV10 relaxation in VASP, 6 runs (97 to 102 atoms): 330 to 1,277 s each on 16 vCPUs (AMD EPYC).", "r²SCAN response to a field in VASP, 4 runs (100 to 102 atoms): 683 to 3,216 s each on 16 vCPUs (AMD EPYC, Intel Xeon).", "r²SCAN+rVV10 force constants in VASP, 4 runs (100 to 102 atoms): 609 to 1,008 s each on 16 vCPUs (AMD EPYC).", "r²SCAN+rVV10 elastic constants in VASP, 5 runs (100 to 102 atoms): 735 to 2,408 s each on 16 vCPUs (AMD EPYC, Intel Xeon).", "HSE06 levels in VASP, 4 runs (100 to 102 atoms): 169 to 214 s each on 16 vCPUs (AMD EPYC).", "r²SCAN optical spectrum in VASP, 4 runs (100 to 102 atoms): 402 to 1,119 s each on 16 vCPUs (AMD EPYC).", "r²SCAN response to a field in VASP (again, by damped steps, as the Born charges had missed their sum rule), 2 runs (102 atoms): 1,394 to 2,689 s each on 16 vCPUs (AMD EPYC, Intel Xeon).", "r²SCAN+rVV10 elastic constants in VASP, with no result: 1,082 s on 16 vCPUs (AMD EPYC)."]}